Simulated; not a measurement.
{"formula": "BaCu2SnS4", "space_group": "P3_121", "property": "point defect", "of": {"defect": "K on Ba's site"}, "method": {"name": "HSE06 supercell at one k-point, with the atoms held where r²SCAN left them after a search in PBEsol, and corrected for its size", "program": "VASP 6.6.1, with our DFT code for the band gap and the permittivities, and pydefect 0.10.1 for the correction"}, "notes": ["Charges from +1 to −1 were calculated, in a supercell of 72 atoms whose images lie 11.1 Å apart. There, at one mean-value k-point, away from Γ, VASP relaxed eight defect structures with PBEsol, and then, with r²SCAN, the best at each charge that the defect held. A relaxation stops, often at its first step in the second functional, once it is predicted to gain under 4 meV more in the first or 8 meV in the second, and that gain is counted. One that runs out of steps may have up to 50 meV left. The size correction (after Kumagai and Oba) uses a static permittivity of 11.2 to 11.8 by axis.", "Only the nearest neighbours are listed, so longer bonds may be left out.", "The remaining notes are on the crystal's structure and ground state.", "r²SCAN puts Cu's and Ag's filled d levels too high, so such a compound's gap is typically 0.6 to 1.1 eV too narrow, and can close."], "caution": "Some of these results are doubtful; see the notes after them.", "values": {"host_band_gap_eV": 1.6, "stable_charges": [0, -1], "transition_levels": [{"charges": "0/-1", "above_valence_band_eV": null, "below_conduction_band_eV": null}]}, "structure": {"cell": {"a": 6.389, "c": 15.718}, "sites": [["Ba", "3a", 0.4261, 0, "1/3"], ["Cu", "6c", 0.0635, 0.4321, 0.4214], ["Sn", "3b", 0.2945, 0, "5/6"], ["S", "6c", 0.0601, 0.5582, 0.0469], ["S", "6c", 0.1124, 0.7653, 0.502]], "relaxed_in": "r²SCAN", "starting_structure": "a calculated one from the Materials Project"}, "ground_state": {"method": "r²SCAN", "program": "our DFT code", "energy_above_hull_meV_per_atom": 0, "magnetic_order": "none"}, "notes_on_the_results": {"notes": ["VASP then ran HSE06 on two of the defect's structures and on the perfect cell, with the atoms held. Those are the states that were stable in r²SCAN or might become so, and the hybrid hasn't tested any other charge. The valence-band top is the perfect cell's highest level, moved by r²SCAN's step from its k-point to the true top, and the gap of 1.6 eV is HSE06's by our DFT code. These values leave out spin–orbit coupling, which narrows the ground state's gap by 0.02 eV.", "A carrier is widely spread in the hybrid. In so small a cell its exchange with itself and the size correction then make its level too deep, so that isn't settled. In our tests such acceptors came out 0.15 to 0.35 eV deeper than measured.", "As the Fermi level rises through the gap, the defect's charge goes from 0 to −1. (0/−1) isn't settled, and came out 0.08 eV above the valence-band top and 1.52 eV below the conduction-band bottom. No positive state was found to be stable in the gap.", "Counting from the valence-band top, the study from r²SCAN's energies, in the same gap, has (0/−1) shallow, about 0.07 eV from the valence-band top by a hydrogen-like model.", "At a charge of −1, it has 8 S at 3.18 to 3.37 Å and 6 Cu at 3.43 to 3.90 Å, where Ba had 8 S at 3.21 to 3.32 Å and 6 Cu at 3.47 to 3.87 Å. At a charge of 0, with one unpaired electron, it has 8 S at 3.20 to 3.38 Å and 6 Cu at 3.42 to 3.89 Å, where Ba had 8 S at 3.21 to 3.32 Å and 6 Cu at 3.47 to 3.87 Å.", "At a charge of 0 a carrier has a wide orbital, which in so small a cell gains up to 0.08 eV too much by exchange with itself, so it may be bound that much less."], "on_the_method": {"known_error": "Only two deep acceptors' levels were checked, which were 0.06 and 0.13 eV deeper than measured."}}, "run_times": {"this_property": ["Our DFT code, HSE06 single point with band energies (24 atoms, 36 k-points, bands at 1 k-point): 5.0 min on 16 vCPUs (AMD EPYC).", "Our DFT code, r²SCAN single point with band energies (24 atoms, 50 k-points, bands at 4 k-points): 34 s on 4 vCPUs (AMD EPYC).", "Our DFT code, r²SCAN DFPT Γ-point phonons, permittivity and Born charges with their ground state (24 atoms, 72 k-points, further k-points of its own for the field's response): 6.9 min on 16 vCPUs (Intel Xeon 6975P-C).", "pydefect, finite-size charge corrections, 8 runs: 2 to 3 s each on 4 vCPUs (AMD EPYC), summing to 20 s.", "Its runs, timed or not, include those on the perfect crystal, and the semilocal search for the defect's structures."]}}